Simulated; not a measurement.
{"formula": "C12H15Cl3", "space_group": "P-1", "property": "relaxed structure and formation energy", "method": {"name": "r²SCAN+rVV10", "program": "dft", "known_error": "On molecular and organic crystals with hydrogen in our tests, none with a Hubbard U, it put 14 formation energies 0.1 eV per atom below their measured enthalpies, and made volumes 5% too small, on average. Its competing phases and elements may have used any of our builds. Put on one zero, their energies agreed within 0.13 meV per atom in nine of ten, but about one magnetic run in fifty ended in another state."}, "notes": ["The hull is built from a list of measured and predicted phases of these elements, in the same method. Most of those were relaxed by a learned potential and then loosely by DFT, which in a few left the potential's cell as it was.", "The formation energy leaves out zero-point energy, which matters with so much hydrogen.", "The cohesive energy is relative to free atoms, and not to free molecules.", "An organic compound can lie far above the hull and still keep, since its bonds change only over high barriers.", "The groups are judged by their atoms' distances, and leave out bonds to metals.", "A label such as C1 counts that element's sites, in the structure's order.", "The formation energy is relative to graphite, H₂ molecules and Cl₂ molecules.", "Our list of phases has no other structure of this formula, so none was compared.", "In a crystal of molecules, the gap in r²SCAN+rVV10 was typically 35 to 45% narrower than by G₀W₀ in our tests."], "values": {"formation_energy_eV_per_atom": -0.16, "energy_above_hull_meV_per_atom": 95, "cohesive_energy_eV_per_atom": 4.54, "band_gap_eV": 3.58, "gap_is_direct": false, "least_direct_gap_eV": 3.65, "density_g_per_cm3": 1.53, "volume_Å3_per_atom": 9.63, "magnetic_order": "none", "covalent_groups_of_non_metals_per_formula_unit": {"C12H15Cl3": 1}, "dimensions_of_bonding": 0, "is_polar": false, "nearest_neighbours_Å": {"C–H": 1.09, "C–C": 1.4, "C–Cl": 1.83}, "neighbours": {"C1, C2, C5, C6, C7 and C8": "3 C at 1.40 to 1.50 Å", "C3, C9 and C12": "3 H at 1.09 to 1.10 Å and 1 C at 1.50 Å", "C4, C10 and C11": "2 H at 1.09 Å (109 to 110° apart), 1 C at 1.49 Å and 1 Cl at 1.83 Å (C–C–Cl 109 to 112°)", "H1, H2, H3, H4, H5, H6, H7, H8, H9, H10, H11, H12, H13, H14 and H15": "1 C at 1.09 to 1.10 Å", "Cl1, Cl2 and Cl3": "1 C at 1.83 Å"}, "lowest_mixture_of_other_formulas": [{"formula": "CH4", "space_group": "I-43m", "share_of_atoms": 0.5, "formation_energy_eV_per_atom": -0.258, "structure_is_from": "the Materials Project"}, {"formula": "C", "share_of_atoms": 0.3}, {"formula": "HCl", "space_group": "Cmc2_1", "share_of_atoms": 0.2, "formation_energy_eV_per_atom": -0.632, "structure_is_from": "the Materials Project"}], "energy_above_that_mixture_meV_per_atom": 95}, "structure": {"cell": {"a": 9.122, "b": 9.197, "c": 9.123, "alpha": 118.93, "beta": 107.6, "gamma": 102.07}, "sites": [["C", "2i", 0.0436, 0.3054, 0.3965], ["C", "2i", 0.0583, 0.8175, 0.407], ["C", "2i", 0.0988, 0.3585, 0.2834], ["C", "2i", 0.1109, 0.8859, 0.3043], ["C", "2i", 0.1119, 0.304, 0.6759], ["C", "2i", 0.1273, 0.806, 0.6777], ["C", "2i", 0.1615, 0.3664, 0.5775], ["C", "2i", 0.1801, 0.8681, 0.5807], ["C", "2i", 0.2367, 0.3617, 0.8664], ["C", "2i", 0.2552, 0.8594, 0.8625], ["C", "2i", 0.3401, 0.4977, 0.6628], ["C", "2i", 0.3655, 0.9815, 0.6613], ["H", "2i", 0.0058, 0.8751, 0.1976], ["H", "2i", 0.021, 0.2513, 0.1315], ["H", "2i", 0.0887, 0.4848, 0.3102], ["H", "2i", 0.1851, 0.4013, 0.9661], ["H", "2i", 0.2088, 0.0259, 0.3974], ["H", "2i", 0.2179, 0.763, 0.895], ["H", "2i", 0.23, 0.3809, 0.3165], ["H", "2i", 0.2668, 0.2487, 0.8546], ["H", "2i", 0.3562, 0.477, 0.9316], ["H", "2i", 0.3524, 0.5737, 0.6025], ["H", "2i", 0.3807, 0.8814, 0.8726], ["H", "2i", 0.3889, 0.0525, 0.5985], ["H", "2i", 0.4002, 0.5946, 0.8162], ["H", "2i", 0.4256, 0.0853, 0.8146], ["H", "2i", 0.4345, 0.8951, 0.6379], ["Cl", "2i", 0.2042, 0.7462, 0.1761], ["Cl", "2i", 0.2833, 0.078, 0.0607], ["Cl", "2i", 0.4773, 0.3795, 0.6213]], "relaxed_in": "r²SCAN+rVV10", "before_relaxation": {"source": "a measured one from the Crystallography Open Database", "space_group": "P-1", "cell": {"a": 9.221, "b": 9.307, "c": 9.309, "alpha": 117.91, "beta": 108.13, "gamma": 102.04}, "sites": [["C", "2i", 0.0451, 0.3045, 0.3955], ["C", "2i", 0.056, 0.8132, 0.4083], ["C", "2i", 0.1012, 0.3572, 0.2843], ["C", "2i", 0.1091, 0.8817, 0.3068], ["C", "2i", 0.1124, 0.3045, 0.6708], ["C", "2i", 0.1239, 0.8043, 0.6764], ["C", "2i", 0.1621, 0.3642, 0.5735], ["C", "2i", 0.176, 0.8644, 0.5799], ["C", "2i", 0.2394, 0.3669, 0.8613], ["C", "2i", 0.2511, 0.8582, 0.8601], ["C", "2i", 0.3405, 0.4921, 0.6564], ["C", "2i", 0.36, 0.9785, 0.6589], ["H", "2i", 0.0106, 0.8773, 0.2196], ["H", "2i", 0.0316, 0.2605, 0.1526], ["H", "2i", 0.0891, 0.4671, 0.3077], ["H", "2i", 0.1867, 0.391, 0.9416], ["H", "2i", 0.1937, 0.0079, 0.3957], ["H", "2i", 0.2134, 0.7645, 0.88], ["H", "2i", 0.2194, 0.3782, 0.3204], ["H", "2i", 0.2772, 0.2733, 0.8512], ["H", "2i", 0.3363, 0.4768, 0.9139], ["H", "2i", 0.3431, 0.562, 0.6025], ["H", "2i", 0.3602, 0.8679, 0.8604], ["H", "2i", 0.3707, 0.041, 0.5998], ["H", "2i", 0.3855, 0.5774, 0.791], ["H", "2i", 0.4082, 0.0666, 0.7921], ["H", "2i", 0.4203, 0.9018, 0.636], ["Cl", "2i", 0.1978, 0.7457, 0.1815], ["Cl", "2i", 0.2791, 0.0712, 0.0466], ["Cl", "2i", 0.4725, 0.374, 0.6146]]}}, "measured": ["Measured at 150 K: a = 9.221 Å, b = 9.307 Å, c = 9.309 Å, α = 117.91°, β = 108.13° and γ = 102.04° (Inorganic Chemistry, 2009; COD 4303310). The relaxed volume is 5.0% smaller. In the measured cell, the relaxed fractional coordinates put every atom but H within 0.11 Å of its measured place, and every H within 0.25 Å. A measured place of H is often rough, above all where it was found with X-rays, which hardly see H and put it too near the atom that it is bonded to."], "notes_on_the_results": {"notes": ["DFT reaches this structure both by itself and after a learned potential has taken the relaxation's first steps. No distortion of lower symmetry was looked for, except any that an order of spins or orbitals brings, so the crystal may be unstable against one.", "Its volume ends 5% smaller than in the measured structure from which it began. The calculation leaves out thermal and zero-point expansion.", "The strongest bonds, judged by their lengths, form separate C₁₂H₁₅Cl₃ groups, and the shortest contact between those is H–H at 2.22 Å. Between atoms other than H it is C–C at 3.32 Å.", "No moments survive from a start with parallel spins.", "The band gap is indirect, from the zone-boundary point k = (0, 0, 0.5) to Γ. The least direct gap lies at the zone-boundary point k = (0, 0, 0.5). Here k is in the reciprocal axes of the conventional cell."]}, "run_times": {"relaxation_and_ground_state": ["The learned potential PET-MAD, first guess at the structure, which DFT may not use (60 atoms): 38 s on 4 vCPUs (AMD EPYC).", "r²SCAN+rVV10 single point, 2 runs (60 atoms, 3×3×3 k-mesh, spin-polarised): 10 to 15 s each on 16 vCPUs (AMD EPYC).", "r²SCAN+rVV10 relaxation, 5 runs (60 atoms): from 8 s (18 k-points, 6 steps) to 42 s (3×3×3 k-mesh, 13 steps) on 16 vCPUs, summing to 1.8 min.", "r²SCAN+rVV10 single point with band energies, 3 runs (60 atoms, 3×3×3 k-mesh): from 9 s (bands at 30 k-points) to 23 s (bands at 31 k-points) on 16 vCPUs, summing to 46 s.", "Together these used 51 vCPU-minutes."]}}